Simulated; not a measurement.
{"material": "perovskite SrHfO₃ with 1 Na for Sr and 1 F for O in 8 formula units, in the lowest arrangement found, stress-free", "wanted": "its permittivity, soft modes and gap, as a capacitor's dielectric", "series": ["perovskite SrMO₃ with 1 Na for Sr and 1 F for O in 8 formula units, in the lowest arrangement found, stress-free: M changes", "perovskite AHfO₃ with 1 Na for A and 1 F for O in 8 formula units, in the lowest arrangement found, stress-free: A changes"], "method": "Plane-wave PAW DFT in VASP 6.6.1 (a patched build, r10 and r13), at 0 K and without spin, in a neutral periodic cell, Sr₇NaHf₈O₂₃F. It has a cutoff of 600 eV, mostly the GW potentials, a correction for Pulay stress, and 8 k-points, moved a quarter of a step off Γ. The learned potential PET-MAD relaxed all 2 distinct arrangements of the added and missing atoms. It then searched for distortions from 35 shaken starts, and PBEsol relaxed its lowest 3 minima and went on from the lowest. Each functional relaxed the atoms and the lattice itself, and went on downhill wherever a vibration at Γ was unstable, alone or with a strain, whose stiffness was taken from the learned potential. So only distortions with this cell's period were tried. Force constants are by central differences: along all 117 directions in PBEsol, and along the soft and polar ones (28 in r²SCAN+rVV10 and 24 in the LDA) in the others, with PBEsol's between the rest. Optical permittivities and Born charges are by perturbation theory, which VASP doesn't have for meta-GGAs. So each permittivity that is labelled r²SCAN+rVV10 has that functional's structure and forces, but PBEsol's optical part and Born charges on that structure. For fields of 1 MV/cm, the atoms are relaxed at fixed strain under the field's forces on their zero-field Born charges, with the symmetry that the field leaves. Gaps are on a finer mesh through Γ. A hybrid's is for the r²SCAN+rVV10 structure, as PBEsol's gap there plus the hybrid's change from it on a coarse mesh. The dielectric-dependent hybrid is PBE0 with its share of exact exchange set to 1 over PBEsol's mean optical permittivity there. In r²SCAN+rVV10 the force on an atom of Na has a numerical ripple as it crosses the real-space grid. That was measured by sliding the whole crystal rigidly, at one k-point, and taken off the force constants, though some of it remains in the structure and in the values in a field. ", "definitions": "Permittivities are relative and at fixed strain, for one domain with classical ions at 0 K, and have no part from moving walls, hopping defects or carriers. a, b and c are the conventional axes of the ideal perovskite structure, as this cell deforms them. Where it shears them, values along a, b and c are along the three perpendicular directions that lie nearest to them. A mean is a third of the trace. A numerical range is for every force constant being 0.1 eV/Å² stiffer or softer, and a permittivity is given as over a value where a direction that carries a dipole is too flat to resolve. The permittivity between two fields is the change in electric displacement over the change in field, each applied to the relaxed cell. An axis's soft mode is the lowest transverse vibration that gives at least a tenth of the ions' permittivity along it, or else the one that gives most. Where several give about a tenth, a slight change in the forces can change which that is. A negative frequency is an imaginary one. A polar distortion is one that allows a polarisation which the ions on their ideal sites wouldn't, and may be only a dopant's off-centring. Shifts are from the nearest ideal sites, less the anions' mean shift. Their polarisation has no part from the electrons, and includes that of the atoms that move around a dopant or vacancy, which isn't ferroelectricity. Space groups hold within 0.012 Å, and coordinations are Hoppe's effective ones. A cell's framework is the bonds of the cations on Hf's sites, up to 1.3 times each one's mean length. The cell counts as its phase while it keeps most of the ideal framework's bonds, gains few others, and keeps roughly its shape, so it may be tilted, distorted, or rebuilt around a dopant.", "known_errors": ["Against measurements, where the first method is judged by marks that were set beforehand. In these checks alone, a cell with any polar distortion counts as having a 1/ε of 0, since none of the measured crystals is ferroelectric.", "1/ε of zirconates, hafnates, scandates and like perovskites at room temperature, in r²SCAN+rVV10, PBEsol and the LDA: 22 values are off by a mean 10%, 13% and 11%, or with signs −2.5%, −8% and −2.3% (mark 20%). That passes.", "1/ε between undoped oxides or their axes, in r²SCAN+rVV10, PBEsol and the LDA: 20 changes are off by 23%, 24% and 26% of their mean size (mark 50%); the sign is right in 20, 20 and 20 of 20 (mark 80%). That passes. Scored again afterwards, with each polar cell's own permittivity: 20 changes are off by 24%, 26% and 26% of their mean size; the sign is right in 20, 19 and 20 of 20.", "1/ε with doping or alloying, in rutile, perovskites and MgO, where Al in rutile has only a sign, in r²SCAN+rVV10, PBEsol and the LDA: 7 changes are off by 132%, 122% and 136% of their mean size (mark 50%); the sign is right in 8, 5 and 7 of 10 (mark 80%). That misses. Scored again afterwards, with each polar cell's own permittivity: 7 changes are off by 62%, 72% and 63% of their mean size; the sign is right in 8, 6 and 7 of 10.", "The permittivity in a field has no check against measurements for such oxides.", "Undoped oxides' soft modes at room temperature, in r²SCAN+rVV10, PBEsol and the LDA: 11 values are off by a mean 17%, 27% and 15%, or with signs −14%, −27% and −9% (mark 15%). That misses.", "Undoped oxides' lattice constants at room temperature, in r²SCAN+rVV10, PBEsol and the LDA: 12 values are off by a mean 0.2%, 0.3% and 1.2%, or with signs −0.2%, −0.3% and −1.2% (mark 0.5%). That passes.", "Undoped oxides' optical permittivity, which for the first method is PBEsol's on its structure, in r²SCAN+rVV10, PBEsol and the LDA: 7 values are off by a mean 15%, 16% and 15%, or with signs 15%, 16% and 15% (mark 10%). That misses.", "Undoped oxides' gaps, mostly optical ones, in HSE06, the dielectric-dependent hybrid, r²SCAN+rVV10, PBEsol and the LDA: 18 values are off by a mean 8%, 6%, 29%, 42% and 40%, or with signs −2.6%, 3.0%, −29%, −42% and −40% (mark 10%); 11 changes are off by 38%, 20%, 38%, 48% and 43% of their mean size (mark 50%); the sign is right in 10, 11, 10, 9 and 10 of 11 (mark 80%). That passes.", "A ferroelectric cell's permittivity is that of one frozen domain. So a dopant or strain that makes it more polar can lower it here, and yet raise it at room temperature, by bringing the Curie point nearer. No such permittivity has a check against measurements.", "A finer k-mesh moved a soft mode's force constant by up to 0.1 eV/Å² in rutile, anatase and SrTiO₃, which is about 3% of a permittivity of 100, and 30% of one of 1,000. Equivalent axes can differ by as much. Four cases were repeated whole on finer meshes, which moved their gaps by under 1%.", "In the first 63 repeats in Quantum ESPRESSO, with other potentials, PBEsol's 1/ε differed by a median 3%. Soft crystals differed more: KTaO₃'s permittivity was about 330 here and 2,500 there, and BaO's 109 and 75.", "A doped cell is one arrangement, and not an average over them. So the arrangement, and the cell's shape, can decide the sign of a change, and of a trend with the share.", "The learned potential slightly favours polar forms. Of the first 135 cells that were searched again from another seed, two ended lower, by 1 and 4 meV per formula unit. "], "static_permittivity_along_a_b_c": {"r²SCAN+rVV10": [25.9, 25.3, 27.7], "PBEsol": [28.7, 27.5, 29.5], "LDA": [26.5, 25.5, 27.8]}, "mean_static_permittivity": {"r²SCAN+rVV10": 26.3, "PBEsol": 28.5, "LDA": 26.6}, "principal_static_permittivities": {"r²SCAN+rVV10": [23.8, 25.9, 29.2], "PBEsol": [25.7, 28.7, 31.3], "LDA": [24.1, 26.5, 29.1]}, "optical_permittivity_along_a_b_c": {"PBEsol on the r²SCAN+rVV10 structure": [4.23, 4.35, 4.36], "PBEsol": [4.22, 4.35, 4.37], "LDA": [4.25, 4.37, 4.39]}, "along c (the most polarisable axis in PBEsol)": {"static_permittivity's_numerical_range": {"r²SCAN+rVV10": [26.8, 28.7], "PBEsol": [28.5, 30.6], "LDA": [26.9, 28.8]}, "permittivity_between_fields_of_±1_MV_per_cm": {"r²SCAN+rVV10": 27.4, "PBEsol": 29.5, "LDA": 28.0}, "polarisation_gained_in_each_field_uC_per_cm2": {"r²SCAN+rVV10": [2.31, 2.37], "PBEsol": [2.52, 2.53], "LDA": [2.39, 2.39]}, "energy_stored_in_each_field_J_per_cm3": {"r²SCAN+rVV10": [1.13, 1.18], "PBEsol": [1.26, 1.27], "LDA": [1.19, 1.21]}}, "soft_mode_along_a_b_c_per_cm": {"r²SCAN+rVV10": [134, 232, 195], "PBEsol": [127, 223, 186], "LDA": [134, 229, 189]}, "its_share_of_the_ions'_permittivity": {"r²SCAN+rVV10": [0.12, 0.12, 0.1], "PBEsol": [0.21, 0.09, 0.12], "LDA": [0.19, 0.13, 0.15]}, "the_cell's_lowest_and_highest_optical_vibration_per_cm": {"PBEsol": [67, 818]}, "gap_eV": {"r²SCAN+rVV10": 4.77, "PBEsol": 4.22, "LDA": 4.19, "HSE06": 5.87, "dielectric-dependent hybrid": 6.46}, "dielectric-dependent_hybrid's_share_of_exact_exchange": 0.232, "space_group": {"r²SCAN+rVV10": "Pm, with a polar distortion", "PBEsol": "Pm, with a polar distortion", "LDA": "Pm, with a polar distortion"}, "a_b_c_A": {"r²SCAN+rVV10": [4.073, 4.074, 4.063], "PBEsol": [4.07, 4.07, 4.064], "LDA": [4.033, 4.035, 4.027]}, "angles_deg": {"r²SCAN+rVV10": [89.7, 90.0, 90.0], "PBEsol": [89.6, 90.0, 90.0], "LDA": [89.5, 90.0, 90.0]}, "volume_per_formula_unit_A3": {"r²SCAN+rVV10": 67.41, "PBEsol": 67.32, "LDA": 65.54}, "mean_polar_shift_of_Hf_along_a_b_c_A": {"r²SCAN+rVV10": [0.0, -0.009, 0.018], "PBEsol": [0.0, -0.009, 0.021], "LDA": [0.0, -0.009, 0.021]}, "polarisation_of_the_ions'_shifts_by_formal_charges_uC_per_cm2": {"r²SCAN+rVV10": 1.9, "PBEsol": 2.4, "LDA": 2.6}, "mean_angle_at_the_anions_that_join_octahedra_deg": {"r²SCAN+rVV10": 157.1, "PBEsol": 156.3, "LDA": 155.2}, "what_explains_them_in_r²SCAN+rVV10": {"by_element": {"Sr": {"mean_bond_A": 2.676, "shortest_bond_A": 2.49, "coordination": 8.2, "largest_shift_A": 0.22, "mean_PBEsol_born_charge_along_a_b_c_e": [2.47, 2.51, 2.47]}, "Na": {"mean_bond_A": 2.639, "shortest_bond_A": 2.453, "coordination": 6.8, "largest_shift_A": 0.14, "mean_PBEsol_born_charge_along_a_b_c_e": [1.22, 1.22, 1.14]}, "Hf": {"mean_bond_A": 2.074, "shortest_bond_A": 2.006, "coordination": 5.9, "largest_shift_A": 0.09, "mean_PBEsol_born_charge_along_a_b_c_e": [5.48, 5.72, 5.79]}, "O": {"largest_shift_A": 0.51, "mean_PBEsol_born_charge_along_a_b_c_e": [-2.6, -2.76, -2.77]}, "F": {"largest_shift_A": 0.54, "mean_PBEsol_born_charge_along_a_b_c_e": [-2.65, -1.08, -1.07]}}, "framework's_bonds": {"ideal": 48, "lost": 0, "new": 0}, "valence_edge": {"over_the_mean_potential_at_the_oxygen_cores_eV": 121.58, "elements'_shares": {"O": 0.94}}, "conduction_edge": {"over_the_mean_potential_at_the_oxygen_cores_eV": 126.35, "elements'_shares": {"Hf": 0.83, "Sr": 0.11, "O": 0.06}}}, "changes": {"from": "perovskite SrHfO₃, stress-free", "1000 over the mean static permittivity": {"r²SCAN+rVV10": 1.6, "PBEsol": 1.7, "LDA": 1.6, "methods_agree_on_the_sign": "yes"}, "the permittivity between fields of ±1 MV/cm along the most polarisable axis": {"r²SCAN+rVV10": -0.7, "PBEsol": -1.9, "LDA": -1.2, "methods_agree_on_the_sign": "too close to tell"}, "the gap, in eV": {"r²SCAN+rVV10": -0.01, "PBEsol": 0.04, "LDA": 0.05, "HSE06": 0.01, "dielectric-dependent hybrid": 0.07, "methods_agree_on_the_sign": "too close to tell"}}, "r²SCAN+rVV10_structure": {"cell_A": [[8.146, 0.0, 0.0], [0.0, 8.148, 0.021], [0.0, 0.021, 8.126]], "fractional_positions": {"Sr": "0.0000 0.9876 0.9876; 0.0000 0.9790 0.4851; 0.0000 0.4884 0.9995; 0.5000 0.0012 0.0259; 0.5000 0.0082 0.4992; 0.5000 0.5188 0.0152; 0.5000 0.5141 0.5131", "Na": "0.0000 0.5043 0.4827", "Hf": "0.2479 0.2520 0.2527; 0.2611 0.2483 0.7514; 0.2477 0.7472 0.2518; 0.2478 0.7491 0.7498; 0.7521 0.2520 0.2527; 0.7389 0.2483 0.7514; 0.7523 0.7472 0.2518; 0.7522 0.7491 0.7498", "O": "0.2017 0.2240 0.9966; 0.0000 0.2276 0.2960; 0.2787 0.9998 0.2773; 0.2975 0.2737 0.5020; 0.2046 0.0031 0.7203; 0.2886 0.7805 0.9998; 0.0000 0.7830 0.2163; 0.2285 0.4997 0.2117; 0.2120 0.7209 0.5007; 0.0000 0.7230 0.8003; 0.2881 0.4978 0.7804; 0.7983 0.2240 0.9966; 0.5000 0.2679 0.2023; 0.7213 0.9998 0.2773; 0.7025 0.2737 0.5020; 0.5000 0.2006 0.7878; 0.7954 0.0031 0.7203; 0.7114 0.7805 0.9998; 0.5000 0.7205 0.2826; 0.7715 0.4997 0.2117; 0.7880 0.7209 0.5007; 0.5000 0.7797 0.7081; 0.7119 0.4978 0.7804", "F": "0.0000 0.3040 0.7091"}}, "run_times": ["a search with the learned potential PET-MAD (40 atoms): 224 s on 16 vCPUs (AMD EPYC).", "PBEsol relaxation in VASP, 4 runs (40 atoms): 308 to 475 s each on 32 vCPUs (AMD EPYC).", "PBEsol forces on displaced atoms in VASP, 8 runs (40 atoms): 1,331 to 2,130 s each on 32 vCPUs (AMD EPYC, Intel Xeon).", "r²SCAN+rVV10 relaxation in VASP, 2 runs (40 atoms): 782 to 1,435 s each on 32 vCPUs (AMD EPYC, Intel Xeon).", "PBEsol permittivity and Born charges by perturbation theory in VASP, 2 runs (40 atoms): 1,586 to 2,668 s each on 32 vCPUs (AMD EPYC, Intel Xeon).", "r²SCAN+rVV10 forces on displaced atoms in VASP, 10 runs (40 atoms): 609 to 1,598 s each on 32 vCPUs (AMD EPYC, Intel Xeon).", "r²SCAN+rVV10 forces on a crystal that slides across the grid in VASP, 3 runs (40 atoms): 441 to 1,831 s each on 16 vCPUs (AMD EPYC, Intel Xeon).", "r²SCAN+rVV10 relaxation under constant forces in VASP, 3 runs (40 atoms): 1,289 to 2,009 s each on 32 vCPUs (AMD EPYC).", "r²SCAN+rVV10 levels on a fine mesh in VASP (40 atoms): 702 s on 32 vCPUs (AMD EPYC).", "PBEsol relaxation under constant forces in VASP, 2 runs (40 atoms): 245 to 310 s each on 32 vCPUs (Intel Xeon).", "PBEsol levels on a fine mesh in VASP, 2 runs (40 atoms): 323 to 614 s each on 32 vCPUs (AMD EPYC, Intel Xeon).", "LDA relaxation in VASP (40 atoms): 601 s on 32 vCPUs (AMD EPYC).", "LDA forces on displaced atoms in VASP, 4 runs (40 atoms): 291 to 1,173 s each on 32 vCPUs (AMD EPYC, Intel Xeon).", "LDA permittivity and Born charges by perturbation theory in VASP (40 atoms): 1,217 s on 32 vCPUs (AMD EPYC).", "LDA relaxation under constant forces in VASP, 2 runs (40 atoms): 274 to 471 s each on 32 vCPUs (AMD EPYC).", "LDA levels on a fine mesh in VASP (40 atoms): 391 s on 32 vCPUs (AMD EPYC).", "HSE06 single point in VASP (40 atoms): 1,207 s on 32 vCPUs (AMD EPYC).", "dielectric-dependent hybrid single point in VASP (40 atoms): 1,215 s on 32 vCPUs (AMD EPYC)."]}